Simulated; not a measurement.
{"formula": "C12H14I2N2O8", "space_group": "P-1", "property": "relaxed structure and formation energy", "method": {"name": "r²SCAN+rVV10", "program": "dft", "known_error": "On molecular and organic crystals with hydrogen in our tests, none with a Hubbard U, it put 14 formation energies 0.1 eV per atom below their measured enthalpies, and made volumes 5% too small, on average. Its competing phases and elements may have used any of our builds. Put on one zero, their energies agreed within 0.13 meV per atom in nine of ten, but about one magnetic run in fifty ended in another state."}, "notes": ["The values with spin–orbit coupling rest on a further run, with no atom moved. All the others leave it out.", "The hull is built from a list of measured and predicted phases of these elements, in the same method. Most of those were relaxed by a learned potential and then loosely by DFT, which in a few left the potential's cell as it was.", "The formation energy leaves out zero-point energy, which matters with so much hydrogen.", "The cohesive energy is relative to free atoms, and not to free molecules.", "An organic compound can lie far above the hull and still keep, since its bonds change only over high barriers.", "The groups are judged by their atoms' distances, and leave out bonds to metals.", "A label such as C1 counts that element's sites, in the structure's order.", "The formation energy is relative to graphite, H₂ molecules, O₂ molecules, N₂ molecules and solid I₂.", "Our list of phases has no other structure of this formula, so none was compared.", "In a crystal of molecules, the gap in r²SCAN+rVV10 was typically 35 to 45% narrower than by G₀W₀ in our tests."], "structure": {"cell": {"a": 6.217, "b": 6.847, "c": 9.927, "alpha": 100.7, "beta": 94.93, "gamma": 97.18}, "sites": [["C", "2i", 0.0603, 0.257, 0.0519], ["C", "2i", 0.048, 0.6089, 0.5303], ["C", "2i", 0.1323, 0.6765, 0.9105], ["C", "2i", 0.1804, 0.2787, 0.2908], ["C", "2i", 0.1627, 0.6346, 0.7732], ["C", "2i", 0.2178, 0.2353, 0.1541], ["H", "2i", 0.0272, 0.2889, 0.5246], ["H", "2i", 0.0885, 0.2239, 0.9444], ["H", "2i", 0.2234, 0.633, 0.5264], ["H", "2i", 0.26, 0.6569, 0.9861], ["H", "2i", 0.2955, 0.2653, 0.3757], ["H", "2i", 0.3061, 0.58, 0.7349], ["H", "2i", 0.3696, 0.1838, 0.1281], ["O", "2i", 0.1834, 0.7888, 0.2731], ["O", "2i", 0.406, 0.9428, 0.6348], ["O", "2i", 0.4354, 0.2721, 0.8681], ["O", "2i", 0.4495, 0.3587, 0.5964], ["N", "2i", 0.0085, 0.6581, 0.676], ["I", "2i", 0.4722, 0.8061, 0.2951]], "relaxed_in": "r²SCAN+rVV10", "before_relaxation": {"source": "a measured one from the Crystallography Open Database", "space_group": "P-1", "cell": {"a": 6.24, "b": 7.263, "c": 10.1, "alpha": 100.02, "beta": 94.59, "gamma": 100.02}, "sites": [["C", "2i", 0.0481, 0.2552, 0.062], ["C", "2i", 0.051, 0.6067, 0.5287], ["C", "2i", 0.1339, 0.6668, 0.9018], ["C", "2i", 0.1606, 0.2726, 0.2928], ["C", "2i", 0.1617, 0.6217, 0.7681], ["C", "2i", 0.1926, 0.2313, 0.1582], ["H", "2i", 0.0156, 0.313, 0.5229], ["H", "2i", 0.0674, 0.2206, 0.9713], ["H", "2i", 0.207, 0.6293, 0.5212], ["H", "2i", 0.2346, 0.646, 0.9679], ["H", "2i", 0.2601, 0.2493, 0.3586], ["H", "2i", 0.2814, 0.5691, 0.7429], ["H", "2i", 0.3175, 0.186, 0.1344], ["O", "2i", 0.197, 0.7826, 0.2643], ["O", "2i", 0.4032, 0.947, 0.65], ["O", "2i", 0.4207, 0.268, 0.8672], ["O", "2i", 0.4374, 0.3347, 0.6004], ["N", "2i", 0.0136, 0.6538, 0.6708], ["I", "2i", 0.4858, 0.8128, 0.2891]]}}, "values": {"formation_energy_eV_per_atom": -0.104, "energy_above_hull_meV_per_atom": 579, "cohesive_energy_eV_per_atom": 4.33, "band_gap_eV": 3.64, "gap_is_direct": false, "least_direct_gap_eV": 3.68, "density_g_per_cm3": 2.3, "volume_Å3_per_atom": 10.77, "magnetic_order": "none", "formation_energy_with_spin_orbit_eV_per_atom": -0.1, "band_gap_with_spin_orbit_eV": 3.64, "least_direct_gap_with_spin_orbit_eV": 3.68, "covalent_groups_of_non_metals_per_formula_unit": {"C12H14N2": 1, "IO4": 2}, "dimensions_of_bonding": 0, "is_polar": false, "nearest_neighbours_Å": {"C–H": 1.08, "C–N": 1.35, "O–I": 1.78}, "neighbours": {"C1, C3 and C6": "1 H at 1.08 Å and 2 C at 1.37 to 1.39 Å (C–C–C 119 to 120°)", "C2": "2 H at 1.09 Å (109° apart), 1 N at 1.47 Å and 1 C at 1.52 Å (N–C–C 109°)", "C4 and C5": "1 H at 1.08 Å, 1 N at 1.35 Å and 1 C at 1.37 to 1.38 Å (N–C–C 120 to 121°)", "H1, H2, H3, H4, H5, H6 and H7": "1 C at 1.08 to 1.09 Å", "O1, O2, O3 and O4": "1 I at 1.78 Å", "N": "3 C (2 at 1.35 and 1 at 1.47 Å)", "I": "4 O at 1.78 Å [IO₄ tetrahedron]"}, "lowest_mixture_of_other_formulas": [{"formula": "NH4I", "space_group": "P4/nmm", "share_of_atoms": 0.316, "formation_energy_eV_per_atom": -0.499, "structure_is_from": "the Materials Project"}, {"formula": "C", "share_of_atoms": 0.25}, {"formula": "H2O", "space_group": "R-3", "share_of_atoms": 0.237, "formation_energy_eV_per_atom": -1.067, "structure_is_from": "the Materials Project"}, {"formula": "CO2", "space_group": "Pa-3", "share_of_atoms": 0.197, "formation_energy_eV_per_atom": -1.384, "structure_is_from": "the Materials Project"}], "energy_above_that_mixture_meV_per_atom": 579}, "measured": ["Measured at 298 K: a = 6.240 Å, b = 7.263 Å, c = 10.100 Å, α = 100.02°, β = 94.59° and γ = 100.02° (Gholizadeh et al., X-ray Structure Analysis Online, 2011; COD 1551730). The relaxed volume is 7.2% smaller. In the measured cell, the relaxed fractional coordinates put every atom but H within 0.19 Å of its measured place, and every H within 0.34 Å. A measured place of H is often rough, above all where it was found with X-rays, which hardly see H and put it too near the atom that it is bonded to.", "Measured: volume 11.61 Å³/atom (298 K, diffraction)."], "notes_on_the_results": {"notes": ["DFT reaches this structure both by itself and after a learned potential has taken the relaxation's first steps. No distortion of lower symmetry was looked for, except any that an order of spins or orbitals brings, so the crystal may be unstable against one.", "Its volume ends 7% smaller than in the measured structure from which it began. The calculation leaves out thermal and zero-point expansion.", "The strongest bonds, judged by their lengths, form separate C₁₂H₁₄N₂ and IO₄ groups, and the shortest contact between those is H–O at 2.18 Å. Between atoms other than H it is C–O at 2.95 Å.", "No moments survive from a start with parallel spins.", "The band gap is indirect, from the zone-boundary point k = (0.5, −0.5, 0) to the zone-boundary point k = (0, 0.5, 0). The least direct gap lies at the zone-boundary point k = (0, 0.5, 0). Here k is in the reciprocal axes of the conventional cell."]}, "run_times": {"relaxation_and_ground_state": ["The learned potential PET-MAD, first guess at the structure, which DFT may not use (38 atoms): 36 s on 4 vCPUs (AMD EPYC).", "r²SCAN+rVV10 single point, 3 runs (38 atoms): from 6 s (18 k-points) to 10 s (24 k-points, spin-polarised) on 16 vCPUs, summing to 26 s.", "r²SCAN+rVV10 relaxation, 5 runs (38 atoms): from 10 s (24 k-points, 2 steps) to 22 s (96 k-points, 2 steps) on 16 vCPUs, summing to 82 s.", "r²SCAN+rVV10 single point with band energies, 3 runs (38 atoms, 24 k-points): from 8 s (bands at 15 k-points) to 18 s (bands at 113 k-points) on 16 vCPUs (AMD EPYC), summing to 35 s.", "r²SCAN+rVV10+SOC single point with band energies (38 atoms, 18 k-points, bands at 13 k-points): 24 s on 16 vCPUs (AMD EPYC).", "Together these used 47 vCPU-minutes."]}}